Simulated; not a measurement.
{"formula": "ZnSb2O4", "space_group": "P4_2/mbc", "property": "Seebeck coefficient against doping and temperature", "of": {"carriers": "holes"}, "method": {"name": "Boltzmann equation at a constant relaxation time, on r²SCAN's bands with spin–orbit coupling", "program": "The DFT code and BoltzTraP2 26.3.1", "known_error": "In our only tests with gaps over 1 eV in r²SCAN, on three oxides and TiCoSb, whose gaps reach 2.2 eV, it fell short of all 14 measured coefficients, typically by a third. Our checks add no k-points between the lines that a note describes, so a value can occasionally be off by several times what they show, above all where many bands cross near an edge, as in a supercell."}, "notes": ["Each mass is that of one parabolic band with as many holes and the same conductivity or Seebeck coefficient.", "The values without an axis are for grains of all orientations side by side.", "While one sign of carrier conducts, the coefficient depends on how the relaxation time changes with energy, and not on its length. The second set of values has scattering in proportion to the density of states, which in doped crystals missed measurements by more, nearly always falling short, and sometimes had the wrong sign.", "Doping only moves the Fermi level in the static crystal's bands, which is crude at 10²¹ per cm³. Phonon drag and polarons are left out, and whether the crystal can be so doped or so heated isn't calculated.", "The remaining notes are on the crystal's structure and ground state.", "The gap in r²SCAN is typically 20 to 30% too narrow, by our tests."], "caution": "Some of these results are doubtful; see the notes after them.", "values": {"net_doping_per_cm3": [1e+18, 1e+19, 1e+20, 1e+21], "seebeck_coefficient_microvolt_per_K": {"300 K": [700, 502, 306, 134], "600 K": [789, 590, 393, 201], "900 K": [825, 626, 428, 231]}, "seebeck_coefficient_with_scattering_by_density_of_states_microvolt_per_K": {"300 K": [660, 462, 266, 86], "600 K": [745, 547, 350, 162], "900 K": [792, 593, 396, 202]}, "seebeck_coefficient_by_axis_microvolt_per_K": {"a": {"300 K": [679, 480, 284, 104], "600 K": [768, 570, 373, 186], "900 K": [818, 620, 422, 229]}, "c": {"300 K": [728, 530, 334, 162], "600 K": [806, 608, 410, 213], "900 K": [830, 631, 433, 233]}}, "conductivity_over_relaxation_time_1e18_per_ohm_m_s": {"300 K": [0.013, 0.13, 1.3, 11], "600 K": [0.01, 0.1, 1.0, 9.7], "900 K": [0.0088, 0.088, 0.88, 8.4]}, "conductivity_over_relaxation_time_by_axis_1e18_per_ohm_m_s": {"a": {"300 K": [0.011, 0.11, 1.1, 8.1], "600 K": [0.0073, 0.073, 0.72, 6.3], "900 K": [0.0057, 0.057, 0.57, 5.3]}, "c": {"300 K": [0.017, 0.17, 1.7, 18], "600 K": [0.017, 0.17, 1.7, 17], "900 K": [0.015, 0.15, 1.5, 15]}}, "fermi_level_below_the_valence_band_top_eV": {"300 K": [-0.15, -0.09, -0.03, 0.05], "600 K": [-0.36, -0.24, -0.12, 0.01], "900 K": [-0.59, -0.41, -0.23, -0.04]}, "conductivity_mass_in_electron_masses": {"300 K": [2.1, 2.2, 2.2, 2.5], "600 K": [2.7, 2.7, 2.7, 2.9], "900 K": [3.2, 3.2, 3.2, 3.4]}, "seebeck_mass_in_electron_masses": {"300 K": [5.0, 5.0, 5.0, 5.2], "600 K": [4.9, 4.9, 4.9, 4.9], "900 K": [4.3, 4.3, 4.3, 4.2]}, "highest_power_factor_over_relaxation_time_1e10_W_per_m_K2_s": {"300 K": 20, "600 K": 39, "900 K": 45}, "doping_at_that_power_factor_per_cm3": {"300 K": 1e+21, "600 K": 1e+21, "900 K": 1e+21}, "seebeck_coefficient_at_that_power_factor_microvolt_per_K": {"300 K": 134, "600 K": 201, "900 K": 231}, "gap_of_these_bands_eV": 3.02}, "structure": {"cell": {"a": 8.559, "c": 5.949}, "sites": [["Zn", "4d", 0, 0.5, 0.25], ["Sb", "8h", 0.1633, 0.1782, 0], ["O", "8g", 0.1806, 0.6806, 0.25], ["O", "8h", 0.138, 0.4043, 0]], "relaxed_in": "r²SCAN", "starting_structure": "a measured one from the Crystallography Open Database"}, "ground_state": {"method": "r²SCAN", "program": "dft", "energy_above_hull_meV_per_atom": 0, "magnetic_order": "none"}, "notes_on_the_results": {"notes": ["The bands have a gap of 3.02 eV, against a gap of 3.03 eV without spin–orbit coupling.", "Within 0.3 eV of their top, the valence bands have maxima at M (one valley, shared by 2 bands), at Γ (one valley, 0.04 eV lower), at M (one valley, 0.10 eV lower) and at Γ (one valley, shared by 2 bands, 0.10 eV lower). Valleys with a barrier of under 15 meV between them count as one. Where two bands cross, the interpolation can make the crossing look like a valley.", "The sums count the calculated bands' states within 1.2 eV of the band edges, with BoltzTraP2's limit on the Fermi function's argument (fd._FD_XMAX) set to 60. For the second set, our script finds the mean squared velocity at each energy in bins of 0.005 meV, on up to eight randomly shifted k-meshes.", "BoltzTraP2 interpolated the bands from 240 k-points that symmetry leaves distinct, and misses further points near the edges by about 1 meV. The crystal's lattice planes lie up to 8.6 Å apart, so each k-point near a band edge was put on a line of 12 across the zone, at right angles to those planes. As a check, the sums were repeated with lines of half as many, with other random shifts. That changes the given tables of Seebeck coefficients and conductivities by 1% or less, with a coefficient's size taken as at least 86 μV/K and at most 500.", "The highest power factor is sought among the dopings of 10¹⁷ to 10²¹ per cm³ that give the coefficient the carriers' own sign, and leave the Fermi level within 0.5 eV of the gap. At 300, 600 and 900 K it is still rising at one of those limits.", "The remaining notes are on the crystal's structure and ground state.", "Learned potentials relaxed some other structures of this formula and put them higher, and DFT didn't calculate them, so one may still be lower."]}, "run_times": {"this_property": ["r²SCAN+SOC single point with band energies, 3 runs (28 atoms, 24 k-points): from 29 s (bands at 18 k-points) to 62 s (bands at 61 k-points) on 16 vCPUs (AMD EPYC), summing to 2.5 min.", "r²SCAN+SOC single point with band energies (28 atoms, 24 k-points, bands at 125 k-points): 4.6 min on 16 vCPUs (Intel Xeon).", "BoltzTraP2, band interpolation and Boltzmann transport, 2 runs (28 atoms, 19 bands): 25 s (169 irreducible k-points) and 30 s (240 irreducible k-points) on 4 vCPUs (AMD EPYC).", "BoltzTraP2, band interpolation and search for valleys (28 atoms, 19 bands, 121 irreducible k-points): 2 s on 4 vCPUs (AMD EPYC).", "Together these used 1.9 vCPU-hours."]}}